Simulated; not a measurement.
{"formula": "Cr3V(PO4)6", "space_group": "P1", "property": "dielectric response", "method": {"name": "PBEsol+U (U = 2.8 eV on Cr and 2.4 eV on V) perturbation theory, at 0 K, in its magnetic order", "program": "dft", "known_error": "In our tests of PBEsol on magnetic insulators, nearly all with a U, the electronic permittivity was typically 17% above the measured one (17 crystals, whose mean errors ran from 5 to 40%), and the static one typically 15% off, mostly too high, and at worst by about 43% (19, many measured at room temperature)."}, "notes": ["The remaining notes are on the crystal's structure and ground state.", "r²SCAN+U can choose the wrong magnetic order, or give one to a crystal that really has none.", "With a U, an order of the d orbitals can distort a crystal far more than it really does."], "caution": "Some of these results are doubtful; see the notes after them.", "structure": {"cell": {"a": 8.207, "b": 8.228, "c": 8.561, "alpha": 61.3, "beta": 89.78, "gamma": 60.1}, "sites": [["Cr", "1a", 0, 0, 0], ["Cr", "1a", 0.2204, 0.5629, 0.6509], ["Cr", "1a", 0.717, 0.5733, 0.1379], ["V", "1a", 0.4931, 0.0106, 0.4843], ["P", "1a", 0.1074, 0.5078, 0.3139], ["P", "1a", 0.328, 0.7803, 0.8225], ["P", "1a", 0.3857, 0.7873, 0.3171], ["P", "1a", 0.6048, 0.0683, 0.8219], ["P", "1a", 0.8279, 0.0641, 0.3177], ["P", "1a", 0.8888, 0.5069, 0.8222], ["O", "1a", 0.09, 0.4586, 0.7913], ["O", "1a", 0.1205, 0.6832, 0.1479], ["O", "1a", 0.1675, 0.483, 0.4955], ["O", "1a", 0.1765, 0.9514, 0.8623], ["O", "1a", 0.1881, 0.9675, 0.1628], ["O", "1a", 0.2576, 0.6475, 0.8074], ["O", "1a", 0.2588, 0.2816, 0.3364], ["O", "1a", 0.3527, 0.9137, 0.6347], ["O", "1a", 0.3547, 0.6605, 0.5054], ["O", "1a", 0.4541, 0.287, 0.8086], ["O", "1a", 0.4604, 0.9155, 0.3409], ["O", "1a", 0.5279, 0.6113, 0.9755], ["O", "1a", 0.5399, 0.6128, 0.2867], ["O", "1a", 0.5439, 0.0897, 0.6403], ["O", "1a", 0.5941, 0.8868, 0.9871], ["O", "1a", 0.6234, 0.1157, 0.34], ["O", "1a", 0.7262, 0.7222, 0.6412], ["O", "1a", 0.8069, 0.0298, 0.8454], ["O", "1a", 0.8366, 0.2613, 0.2746], ["O", "1a", 0.8431, 0.024, 0.1593], ["O", "1a", 0.875, 0.3159, 0.8546], ["O", "1a", 0.8851, 0.5372, 0.9836], ["O", "1a", 0.9021, 0.5493, 0.2887], ["O", "1a", 0.9845, 0.8568, 0.5025]], "relaxed_in": "r²SCAN+U (U = 1 eV on Cr and 1 eV on V)", "starting_structure": "a calculated one from the Materials Project"}, "values": {"static_permittivity": null, "electronic_permittivity": null, "ionic_permittivity": null, "refractive_index": null, "principal_refractive_indices": null, "birefringence": null, "reflectance_below_the_gap": null, "electronic_polarisability_Å3_per_formula_unit": null, "static_permittivity_tensor": null, "electronic_permittivity_tensor": null, "born_charges_e": null, "infrared_active_frequencies_cm-1": null, "permittivity_that_each_adds": null, "other_optical_frequencies_cm-1": null, "highest_polar_longitudinal_frequency_cm-1": null}, "ground_state": {"method": "r²SCAN+U", "program": "dft", "energy_above_hull_meV_per_atom": 61, "magnetic_order": "ferromagnetic"}, "notes_on_the_results": {"notes": ["In r²SCAN+U the gap is under 0.3 eV, so the crystal was relaxed again in PBEsol+U, with a U of 2.8 eV on Cr and 2.4 eV on V. These results are for that crystal, and the structure that is given is the one from which it began. The new cell is 0.8% larger, and its gap on the k-mesh is 0.11 eV.", "The numbers that follow are only as calculated, and are too unsure to count as results. In PBEsol+U the gap is only 0.09 eV, under our limit of 0.1 eV, below which the response to a field may not be converged.", "The k-mesh may be coarse for the vibrations. It wasn't refined further, since a small error in their forces would change the static permittivity by under 4%.", "Electronic permittivity ε∞, with the ions held: principal values of 14.95, 19.47 and 24.02, with a mean of 19.48. Well below the gap and above the vibrations, the mean gives a refractive index of 4.414, and the birefringence is 1.035. The least direct gap is only 0.13 eV in PBEsol+U, whose gaps are usually too narrow, so the electronic permittivity and the figures that grow with it may be too large. In our tests r²SCAN's ε∞ was 7% above measurement in GaAs, but 29% in Cu₂O, whose band edge has d states.", "Born charges in e, as means over directions, with their range over an element's sites: Cr +6.34 to +7.18, V +8.86, P +4.43 to +6.49, O −3.51 to −0.81.", "Static permittivity, with the ions free and the cell held: principal values of 30.3, 41.9 and 54.1, with a mean of 42.1. Of the 22.6 that the ions add to the mean permittivity, 1.94 comes from the vibration at 97 cm⁻¹ (kinetic energy 86% O). The lowest vibration that adds 0.1 or more is at 50 cm⁻¹ (89% O), and adds 0.54. The polar vibrations' mean frequency, weighted by what each adds and taken over inverse squares, is 159 cm⁻¹.", "Optical vibrations at Γ, without the longitudinal shift, run from 50 to 1135 cm⁻¹, and number 99. The lowest optical vibration's kinetic energy is 89% O, and the highest one's 72% O and 28% P. With the field that a long polar wave brings, the highest frequency in any direction is 1136 cm⁻¹.", "The remaining notes are on the crystal's structure and ground state.", "The crystal's relaxation began in space group R3 with 34 atoms in the primitive cell, and didn't keep that symmetry.", "In our tests on oxides of tetravalent or pentavalent Cr, so narrow a gap in r²SCAN with a U was typically a quarter of HSE06's. So it may be several times too narrow, though the only one that we could set against measurement was too wide."]}, "run_times": {"this_property": ["PBEsol+U single point, 9 runs (34 atoms, spin-polarised): from 15 s (3×3×3 k-mesh) to 8.4 min (192 k-points) on 16 vCPUs, summing to 12 min.", "PBEsol+U search for the lowest filling of the orbitals (34 atoms, 8 k-points, spin-polarised, light settings): 5.3 min on 4 vCPUs (Intel Xeon).", "PBEsol+U relaxation, 3 runs (34 atoms, spin-polarised): from 2.2 min (5×5×5 k-mesh, 5 steps) to 3.9 min (6×6×6 k-mesh, 2 steps) on 16 vCPUs, summing to 9.0 min.", "PBEsol+U single point with band energies, 2 runs (34 atoms, 6×6×6 k-mesh, spin-polarised): 4.0 min (bands at 38 k-points) and 7.1 min (bands at 230 k-points) on 16 vCPUs (Intel Xeon).", "PBEsol+U DFPT Γ-point phonons, permittivity and Born charges with their ground state (34 atoms, 5×5×5 k-mesh, 210-point k-mesh for the density and further k-points of its own for the field's response, spin-polarised): 33 min on 32 vCPUs (AMD EPYC).", "Together these used 27 vCPU-hours."]}}